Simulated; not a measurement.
{"subject": "Diffusion of one Cu adatom on Au(111) under 1.5% of biaxial tension", "series": ["Adatoms on Au(111) under 1.5% of biaxial tension, in which the adatom changes", "Cu adatoms on Au(111), under strain, in which the biaxial strain changes"], "substrate": "The cell has Au₆₄ and one adatom, in 11.77 × 11.77 Å at 60°, and is 22.6 Å high. It was cut from the fcc crystal (a = 4.101 Å in r²SCAN+rVV10), with close-packed rows along x, and its lowest 32 atoms are held. The clean slab was relaxed in each semilocal method, also from one random shake, which found nothing lower by over 0.02 eV. No other reconstruction was tried, whatever the real face does.", "method": {"r²SCAN+rVV10": "Plane-wave PAW in the DFT code, with a cutoff of 450 eV (the middle of a smooth one), 3 × 3 k-points centred on Γ, Gaussian smearing of 0.15 eV extrapolated to zero, and a dipole correction. Sites and saddles were run without spin, unless a test of each found a lower magnetic state. Each site and saddle is converged to 0.03 eV/Å on DFT's own forces, and each saddle's DFT curvature along its path is negative or nearly zero, unless a doubt says otherwise. Forces had an SCF tolerance of 1e-6 eV an atom, which is looser than the default. Each energy had the default, and the program's search for lower electronic states.", "PBEsol": "Converged in the same way at its own lattice constant (-0.4%), with a cutoff of 420 eV. Its points began at r²SCAN+rVV10's, and it had no search of its own for other sites or paths.", "RPBE": "Converged in the same way at its own lattice constant (+2.4%), with a cutoff of 420 eV. Its points began at r²SCAN+rVV10's, and it had no search of its own for other sites or paths.", "search": "The learned potential PET-MAD-S v1.6.0, corrected to this case's 20 r²SCAN+rVV10 points, proposed the structures. From 6 unlike places it found 2 sites and traced 2 paths between sites, and 4 exchanges with one surface atom, of which DFT followed the lowest if it came within about 0.6 eV of the hops. Every energy here is DFT's, but which sites a saddle joins, and the stability of each point in other directions, rest on that corrected potential.", "left_out": "The energies have no zero-point or thermal part, and no spin–orbit coupling. The cell is neutral, and the surface has no defects but those named."}, "known_errors": ["No measurement on a strained, capped, alloyed or partly covered metal was compared. Against 87 measured barriers on flat faces, mostly of metals, r²SCAN+rVV10's median error is 26% (0.08 eV), more often too high than too low, which misses our mark of 20%. Between cases that share an adatom or a substrate and differ by over 0.1 eV, it has the right order in 169 of 186 pairs, with a mean error of 47% of the mean difference. The measurements have errors too, and those of different laboratories sometimes differ severalfold. On the 67 that all three have, the median errors are 25% in r²SCAN+rVV10, 26% in PBEsol and 19% in RPBE.", "Against 26 measured adsorption energies of metal atoms, nearly all on metals, r²SCAN+rVV10's median error is 26% (0.53 eV; always guessing the measured median gives 15%), and it binds too strongly in 21. That misses our mark of 10%.", "A harder search from other starts, begun on another potential, was made for 24 random cases of this sort. It changed none of 31 barriers by over 0.03 eV, and 2 more had a value in only one of the searches. Rearranged structures are only met by chance, and it met one over 0.1 eV below the usual search's lowest in 1 of those cases. In one its lowest site was 1.6 eV (20%) higher.", "In 15 random cases on flat metals, two more layers with a finer k-mesh and more vacuum changed barriers by a mean of 0.01 eV (2% of their mean size) and at most 0.03 eV, and adsorption energies by a mean of 0.04 eV (1% or less of their mean size) and at most 0.14 eV. In 1 case the larger cell gave no barrier. In one more the two cells' lowest sites were unlike structures, 2.8 eV apart.", "In 11 random cases on flat metals, a wider cell changed barriers by a mean of 0.01 eV (3% of their mean size) and at most 0.07 eV, and adsorption energies by a mean of 0.04 eV (1% of their mean size) and at most 0.11 eV. In one more the two cells' lowest sites were unlike structures, 1.1 eV apart."], "meanings": "An adsorption energy is from the clean slab and the free atom, and is negative where the atom binds. A barrier for hopping is the highest saddle on the lowest route that was found from the adatom's lowest site to a copy of it, less that site's energy. A structure counts as rearranged, and not as a site, if an atom of the slab has left its place, or if the adatom lies over 2 Å below where it would touch the slab from above (by covalent radii). In an exchange the adatom takes a surface atom's place, and that atom becomes the adatom. Its barrier also counts from the lowest site.", "energies_eV": {"barrier for hopping, in the easiest direction": {"r²SCAN+rVV10": 0.117, "PBEsol": 0.131, "RPBE": 0.095}, "barrier for exchange with a surface atom": {"r²SCAN+rVV10": 0.702, "PBEsol": 0.831, "RPBE": 0.448}, "adsorption energy": {"r²SCAN+rVV10": -3.147, "PBEsol": -3.093, "RPBE": -2.255}}, "agreement_between_methods": ["The barrier for hopping spans 0.036 eV among these 3 methods, or 31% of their mean size.", "The adsorption energy spans 0.892 eV among these 3 methods, or 32% of their mean size.", "Of the easiest hop and exchange, the easiest hop is lower in r²SCAN+rVV10, PBEsol and RPBE.", "They agree on the sign of each energy that more than one of them gives."], "rates_per_second": {"about": "At 25, 100, 250 and 400 °C, for crossing one copy of that saddle from the site that its barrier counts from, by transition-state theory with no tunnelling or recrossing. Every method takes r²SCAN+rVV10's prefactors, which treat the adatom alone, on a held slab, as a quantum harmonic oscillator. The prefactors haven't been checked against measurements, and an error of 0.1 eV in a barrier changes a rate 49-fold at 25 °C and 5.6-fold at 400 °C.", "hopping, in the easiest direction": {"prefactor": "2.8e12, 2.8e12, 2.8e12, 2.8e12 (from vibrations of 3.8, 3.8 and 5.3 THz at the site, and 5.0 and 5.3 THz across the saddle)", "note": "The barrier is under 3 kT from 100 °C in RPBE, and from 250 °C in r²SCAN+rVV10 and PBEsol. The motion is then no longer by separate hops, and the rate is only a scale.", "r²SCAN+rVV10": "3.0e10, 7.5e10, 2.1e11, 3.8e11", "PBEsol": "1.7e10, 4.8e10, 1.6e11, 3.0e11", "RPBE": "7.0e10, 1.5e11, 3.4e11, 5.5e11", "fastest_over_slowest": "4.1, 3.1, 2.2, 1.9"}, "exchange with a surface atom": {"prefactor": "2.8e12, 2.8e12, 2.8e12, 2.8e12 (assumed to be that for hopping in the easiest direction, so these rates may be tenfold off or more)", "r²SCAN+rVV10": "3.9e0, 9.4e2, 4.9e5, 1.6e7", "PBEsol": "2.6e-2, 1.7e1, 2.8e4, 1.7e6", "RPBE": "7.6e4, 2.5e6, 1.4e8, 1.3e9", "fastest_over_slowest": "3.0e6, 1.5e5, 4.9e3, 7.4e2"}}, "routes_in_r²SCAN+rVV10": {"barrier for hopping, in the easiest direction": "Routes of this height span the whole plane. On the corrected potential one of them has 2 moves, of 1.7 and 1.7 Å, and advances by (-1.5, 2.5) Å.", "barrier for exchange with a surface atom": "On the corrected potential the Au atom that is pushed out ends 2.6 Å from where the adatom was."}, "sites_and_saddles_in_r²SCAN+rVV10": {"lowest site": {"place": "an fcc hollow (above no atom of the second layer)", "nearest_neighbours_A": "3 Au at 2.48", "height_over_the_clean_slab's_outermost_atom_A": 1.7, "most_displaced_atom_of_the_slab": "Au, by 0.15 Å", "adatom's_Bader_charge_e": 0.3, "adatom's_Hirshfeld_moment_muB": 0.0, "change_in_the_work_function_eV": -0.31, "atoms_around_the_adatom_A": "Cu 0.00 0.00 0.00; Au -1.60 -0.92 -1.66; Au 0.00 1.84 -1.66; Au 1.60 -0.92 -1.66; Au 2.95 1.70 -1.70; Au -2.95 1.70 -1.70; Au 0.00 -3.40 -1.70"}, "saddle of the hop": {"energy_over_the_lowest_site_eV": 0.117, "place": "a bridge", "nearest_neighbours_A": "2 Au at 2.43, 1 Au at 2.78, 1 Au at 2.89", "height_over_the_clean_slab's_outermost_atom_A": 1.67, "most_displaced_atom_of_the_slab": "Au, by 0.28 Å", "adatom's_Bader_charge_e": 0.31, "adatom's_Hirshfeld_moment_muB": 0.0, "change_in_the_work_function_eV": -0.29, "adatom's_rough_share_of_the_motion_along_the_path": 0.88, "atoms_around_the_adatom_A": "Cu 0.00 0.00 0.00; Au -1.75 0.08 -1.70; Au 1.75 0.08 -1.69; Au 0.00 -2.31 -1.54; Au 0.00 2.45 -1.54; Au 0.00 -0.75 -3.96"}, "saddle of the exchange": {"energy_over_the_lowest_site_eV": 0.702, "nearest_neighbours_A": "1 Au at 2.37, 2 Au at 2.44", "height_over_the_clean_slab's_outermost_atom_A": 1.15, "most_displaced_atom_of_the_slab": "Au, by 1.62 Å, with its neighbours 1 Cu at 2.37, 1 Au at 2.63, 1 Au at 2.64 Å", "adatom's_Bader_charge_e": 0.35, "adatom's_Hirshfeld_moment_muB": 0.0, "change_in_the_work_function_eV": -0.03, "adatom's_rough_share_of_the_motion_along_the_path": 0.45, "atoms_around_the_adatom_A": "Cu 0.00 0.00 0.00; Au -2.04 -1.21 0.04; Au 0.42 2.08 -1.20; Au 2.02 -0.69 -1.19; Au -2.34 1.48 -0.99; Au 0.14 -2.81 -1.00; Au -1.08 0.99 -3.44; Au 0.32 -1.45 -3.44; Au 3.34 1.92 -1.18; Au 1.84 1.05 -3.47"}, "end of the exchange": {"nearest_neighbours_A": "1 Au at 2.46, 1 Au at 2.54, 2 Au at 2.70, 2 Au at 2.73, 2 Au at 2.89", "height_over_the_clean_slab's_outermost_atom_A": -0.25, "most_displaced_atom_of_the_slab": "Au, by 2.07 Å, with its neighbours 1 Cu at 2.46, 2 Au at 2.68 Å", "place": "in the place of the atom that it pushed out", "adatom's_Bader_charge_e": 0.41, "adatom's_Hirshfeld_moment_muB": 0.0, "change_in_the_work_function_eV": -0.1, "atoms_around_the_adatom_A": "Cu 0.00 0.00 0.00; Au -0.01 -1.56 1.89; Au 0.00 1.41 -2.11; Au 1.47 2.25 0.24; Au -1.47 2.25 0.24; Au 1.43 -1.16 -2.02; Au -1.43 -1.16 -2.02; Au -2.86 -0.31 0.26; Au 2.87 -0.31 0.26; Au 1.61 -2.97 0.28; Au -1.61 -2.98 0.28; Au -2.94 1.38 -2.07; Au 2.94 1.38 -2.07"}, "other site 1": {"energy_over_the_lowest_site_eV": 0.036, "place": "an hcp hollow (above an atom of the second layer)", "nearest_neighbours_A": "3 Au at 2.49", "height_over_the_clean_slab's_outermost_atom_A": 1.73, "most_displaced_atom_of_the_slab": "Au, by 0.13 Å", "adatom's_Bader_charge_e": 0.3, "adatom's_Hirshfeld_moment_muB": 0.0, "change_in_the_work_function_eV": -0.31, "atoms_around_the_adatom_A": "Cu 0.00 0.00 0.00; Au -1.58 0.91 -1.69; Au 1.58 0.91 -1.69; Au 0.00 -1.83 -1.69; Au 0.00 3.41 -1.71; Au -2.95 -1.71 -1.71; Au 2.96 -1.71 -1.71; Au 0.00 0.00 -4.01"}}, "clean_surface": {"work_function_eV": {"r²SCAN+rVV10": 5.15, "PBEsol": 5.2, "RPBE": 4.91}, "top_layer's_d_band_centre_from_the_Fermi_level_eV": {"r²SCAN+rVV10": {"Au": -3.66}}}, "free_atom": {"moment_muB": {"r²SCAN+rVV10": 1.0, "PBEsol": 1.0, "RPBE": 1.0}}, "run_times": ["r²SCAN+rVV10 relaxation of a bulk metal in the DFT code (1 atoms): 8 s on 8 vCPUs (AMD EPYC).", "r²SCAN+rVV10 relaxation of a clean slab (64 atoms): 347 s on 16 vCPUs (AMD EPYC).", "search for sites and paths on the learned potential PET-MAD-S v1.6.0 (65 atoms): 153 s on 8 vCPUs (AMD EPYC).", "r²SCAN+rVV10 single points that steer the search in the DFT code, 2 runs (65 atoms): 481 to 565 s each on 16 vCPUs (Intel Xeon).", "search for sites and paths on the learned potential PET-MAD-S v1.6.0, corrected to the DFT points so far, 6 runs (65 atoms): 221 to 391 s each on 8 vCPUs (AMD EPYC).", "r²SCAN+rVV10 points that settle a minimum, and its search for lower states, in the DFT code, 4 runs (65 atoms): 433 to 1,866 s each on 16 vCPUs (AMD EPYC, Intel Xeon).", "r²SCAN+rVV10 points that settle a saddle, and its search for lower states, in the DFT code, 3 runs (65 atoms): 562 to 682 s each on 16 vCPUs (AMD EPYC, Intel Xeon).", "r²SCAN+rVV10 single point of a clean slab, with the search for lower states, in the DFT code (64 atoms): 704 s on 16 vCPUs (Intel Xeon).", "r²SCAN+rVV10 states of a free atom in the DFT code (1 atoms): 31 s on 8 vCPUs (AMD EPYC).", "r²SCAN+rVV10 single points for the adatom's vibrations in the DFT code, 2 runs (65 atoms): 455 to 471 s each on 16 vCPUs (AMD EPYC 9755).", "PBEsol relaxation of a bulk metal in the DFT code (1 atoms): 7 s on 8 vCPUs (AMD EPYC).", "PBEsol relaxation of a clean slab, 2 runs (64 atoms): 46 to 258 s each on 16 vCPUs (AMD EPYC, Intel Xeon).", "PBEsol single point of a clean slab, with the search for lower states, in the DFT code (64 atoms): 450 s on 16 vCPUs (Intel Xeon).", "PBEsol states of a free atom in the DFT code (1 atoms): 11 s on 8 vCPUs (AMD EPYC).", "PBEsol points that settle a minimum, and its search for lower states, in the DFT code, 2 runs (65 atoms): 198 to 236 s each on 16 vCPUs (AMD EPYC).", "PBEsol points that settle a saddle, and its search for lower states, in the DFT code, 2 runs (65 atoms): 327 to 502 s each on 16 vCPUs (AMD EPYC, Intel Xeon).", "RPBE relaxation of a bulk metal in the DFT code (1 atoms): 7 s on 8 vCPUs (AMD EPYC).", "RPBE relaxation of a clean slab, 2 runs (64 atoms): 29 to 276 s each on 16 vCPUs (AMD EPYC).", "RPBE single point of a clean slab, with the search for lower states, in the DFT code (64 atoms): 349 s on 16 vCPUs (AMD EPYC).", "RPBE states of a free atom in the DFT code (1 atoms): 11 s on 8 vCPUs (AMD EPYC).", "RPBE points that settle a minimum, and its search for lower states, in the DFT code, 2 runs (65 atoms): 253 to 653 s each on 16 vCPUs (AMD EPYC, Intel Xeon).", "RPBE points that settle a saddle, and its search for lower states, in the DFT code, 2 runs (65 atoms): 439 to 450 s each on 16 vCPUs (Intel Xeon).", "PBEsol points that settle a saddle, and its search for lower states, in the DFT code (65 atoms): 36 s on one H100.", "RPBE points that settle a saddle, and its search for lower states, in the DFT code (65 atoms): 33 s on one H100."]}